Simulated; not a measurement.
{"formula": "C26H20Eu2N4O18", "space_group": "P-1", "property": "relaxed structure and formation energy", "method": {"name": "r²SCAN+rVV10", "program": "dft", "known_error": "On molecular and organic crystals with hydrogen in our tests, none with a Hubbard U, it put 14 formation energies 0.1 eV per atom below their measured enthalpies, and made volumes 5% too small, on average. Its competing phases and elements may have used any of our builds. Put on one zero, their energies agreed within 0.13 meV per atom in nine of ten, but about one magnetic run in fifty ended in another state."}, "notes": ["The hull is built from a list of measured and predicted phases of these elements, in the same method. Most of those were relaxed by a learned potential and then loosely by DFT, which in a few left the potential's cell as it was.", "The formula unit of a net moment is EuC₁₃O₉N₂H₁₀.", "The formation energy leaves out zero-point energy, which matters with so much hydrogen.", "An organic compound can lie far above the hull and still keep, since its bonds change only over high barriers.", "The groups are judged by their atoms' distances, and leave out bonds to metals.", "A label such as N1 counts that element's sites, in the structure's order.", "Our list of phases has no other structure of this formula, so none was compared.", "r²SCAN puts Eu's filled 4f levels too high, which narrows the gap of a compound of divalent Eu or closes it, and its volume can be 5% too small. It also binds trivalent Eu too weakly, by about 0.6 eV for each Eu atom beyond its usual error, in our test against measurement.", "Beside the open 4f shell of trivalent Ce, Eu or Yb, the gap in r²SCAN+rVV10 usually opens at the 4f levels, and was 4 to 8 times too narrow in our tests on five oxides.", "r²SCAN+rVV10 can choose the wrong magnetic order, or give one to a crystal that really has none."], "caution": "Some of these results are doubtful; see the notes after them.", "values": {"formation_energy_eV_per_atom": -0.62, "energy_above_hull_meV_per_atom": 280, "cohesive_energy_eV_per_atom": 5.23, "band_gap_eV": 0.65, "gap_is_direct": true, "least_direct_gap_eV": 0.65, "density_g_per_cm3": 2.31, "volume_Å3_per_atom": 10.07, "magnetic_order": "ferromagnetic", "kind_of_order_is_decided_in_this_method": false, "net_moment_μB_per_formula_unit": 6.0, "covalent_groups_of_non_metals_per_formula_unit": {"C6H4NO3": 4, "H2O": 2, "C2O4": 1}, "dimensions_of_bonding": 3, "is_polar": false, "nearest_neighbours_Å": {"H–O": 0.98, "H–C": 1.08, "C–O": 1.25, "N–O": 1.3, "C–C": 1.38, "Eu–O": 2.36}, "neighbours": {"N1 and N2": "1 O at 1.30 to 1.31 Å and 2 C at 1.35 to 1.36 Å", "H1, H2, H3, H4, H7, H8, H9 and H10": "1 C at 1.08 Å", "H5": "1 O at 0.98 Å, facing 1 O at 1.80 Å (O–H···O 177°)", "H6": "1 O at 1.00 Å, facing 1 O at 1.65 Å (O–H···O 164°)", "Eu": "8 O at 2.36 to 2.47 Å", "C1, C5 and C13": "2 O at 1.25 to 1.27 Å (125 to 127° apart) and 1 C at 1.50 to 1.55 Å", "C2, C4, C7 and C12": "1 H at 1.08 Å, 1 N at 1.35 to 1.36 Å and 1 C at 1.38 to 1.39 Å (N–C–C 120 to 121°)", "C3 and C6": "3 C at 1.38 to 1.51 Å", "C8, C9, C10 and C11": "1 H at 1.08 Å and 2 C at 1.38 to 1.39 Å (C–C–C 119 to 120°)", "O1, O3, O4, O7 and O9": "1 C at 1.25 to 1.27 Å and 1 Eu at 2.36 to 2.47 Å", "O2 and O6": "1 N at 1.30 to 1.31 Å and 1 Eu at 2.38 to 2.42 Å", "O5": "2 H at 0.98 and 1.00 Å (109° apart) and 1 Eu at 2.45 Å", "O8": "1 C at 1.25 Å"}, "lowest_mixture_of_other_formulas": [{"formula": "NH4HCO3", "space_group": "Pccn", "share_of_atoms": 0.571, "formation_energy_eV_per_atom": -0.965, "structure_is_from": "the Materials Project"}, {"formula": "C", "share_of_atoms": 0.286}, {"formula": "EuCO3", "space_group": "Pnma", "share_of_atoms": 0.143, "formation_energy_eV_per_atom": -2.442, "structure_is_from": "the Materials Project"}], "energy_above_that_mixture_meV_per_atom": 280}, "structure": {"cell": {"a": 8.325, "b": 9.756, "c": 9.791, "alpha": 101.89, "beta": 108.85, "gamma": 101.69}, "sites": [["N", "2i", 0.1364, 0.3371, 0.0041], ["N", "2i", 0.2658, 0.0579, 0.3401], ["H", "2i", 0.058, 0.1265, 0.0139], ["H", "2i", 0.1422, 0.0218, 0.486], ["H", "2i", 0.2086, 0.5426, 0.9797], ["H", "2i", 0.2143, 0.646, 0.2186], ["H", "2i", 0.2643, 0.6065, 0.6912], ["H", "2i", 0.285, 0.7724, 0.7757], ["H", "2i", 0.3501, 0.8178, 0.0963], ["H", "2i", 0.377, 0.4665, 0.8196], ["H", "2i", 0.3793, 0.2056, 0.7539], ["H", "2i", 0.3832, 0.084, 0.1881], ["Eu", "2i", 0.092, 0.3494, 0.3286], ["C", "2i", 0.0738, 0.7215, 0.4275], ["C", "2i", 0.1346, 0.1952, 0.9695], ["C", "2i", 0.1687, 0.8199, 0.3607], ["C", "2i", 0.1876, 0.9686, 0.4037], ["C", "2i", 0.211, 0.9857, 0.8389], ["C", "2i", 0.2224, 0.1458, 0.8805], ["C", "2i", 0.2224, 0.4338, 0.9517], ["C", "2i", 0.2305, 0.7625, 0.2519], ["C", "2i", 0.3052, 0.8562, 0.1853], ["C", "2i", 0.3117, 0.3884, 0.8627], ["C", "2i", 0.3134, 0.2437, 0.8265], ["C", "2i", 0.3225, 0.0035, 0.2311], ["C", "2i", 0.4881, 0.5086, 0.5763], ["O", "2i", 0.0049, 0.7782, 0.5127], ["O", "2i", 0.0481, 0.3803, 0.0855], ["O", "2i", 0.0731, 0.8983, 0.835], ["O", "2i", 0.0671, 0.5886, 0.3928], ["O", "2i", 0.2237, 0.6677, 0.7576], ["O", "2i", 0.2887, 0.1986, 0.3832], ["O", "2i", 0.3309, 0.485, 0.5701], ["O", "2i", 0.3362, 0.9522, 0.8109], ["O", "2i", 0.3755, 0.4558, 0.307]], "relaxed_in": "r²SCAN+rVV10", "before_relaxation": {"source": "a measured one from the Crystallography Open Database", "space_group": "P-1", "cell": {"a": 8.327, "b": 9.752, "c": 9.918, "alpha": 101.56, "beta": 108.43, "gamma": 100.98}, "sites": [["N", "2i", 0.1352, 0.332, 0.0067], ["N", "2i", 0.2674, 0.0539, 0.3397], ["H", "2i", 0.071, 0.1242, 0.0063], ["H", "2i", 0.1473, 0.0041, 0.4758], ["H", "2i", 0.2178, 0.5281, 0.9807], ["H", "2i", 0.2199, 0.6592, 0.2216], ["H", "2i", 0.24, 0.608, 0.7], ["H", "2i", 0.263, 0.737, 0.764], ["H", "2i", 0.3427, 0.8173, 0.1075], ["H", "2i", 0.3679, 0.4532, 0.8295], ["H", "2i", 0.3685, 0.2091, 0.7646], ["H", "2i", 0.3783, 0.0648, 0.1888], ["Eu", "2i", 0.0982, 0.3475, 0.3323], ["C", "2i", 0.0777, 0.7186, 0.4269], ["C", "2i", 0.1326, 0.1908, 0.9696], ["C", "2i", 0.1689, 0.8174, 0.3583], ["C", "2i", 0.189, 0.965, 0.4018], ["C", "2i", 0.2056, 0.9815, 0.8345], ["C", "2i", 0.2177, 0.1417, 0.8795], ["C", "2i", 0.2192, 0.4293, 0.9551], ["C", "2i", 0.2296, 0.7603, 0.2503], ["C", "2i", 0.3049, 0.8543, 0.1848], ["C", "2i", 0.3074, 0.3847, 0.865], ["C", "2i", 0.3078, 0.2405, 0.8263], ["C", "2i", 0.3243, 0.0004, 0.232], ["C", "2i", 0.4877, 0.505, 0.5759], ["O", "2i", 0.0077, 0.7747, 0.5115], ["O", "2i", 0.047, 0.3754, 0.0908], ["O", "2i", 0.0647, 0.8956, 0.8241], ["O", "2i", 0.0752, 0.5868, 0.3945], ["O", "2i", 0.214, 0.6598, 0.7527], ["O", "2i", 0.2919, 0.1968, 0.3845], ["O", "2i", 0.3311, 0.4739, 0.5696], ["O", "2i", 0.3328, 0.947, 0.8109], ["O", "2i", 0.3759, 0.4574, 0.3113]]}}, "measured": ["Measured at an unlisted temperature: a = 8.327 Å, b = 9.752 Å, c = 9.918 Å, α = 101.56°, β = 108.43° and γ = 100.98° (Zhang et al., New Journal of Chemistry, 2010; COD 7053656). The relaxed volume is 2.1% smaller. In the measured cell, the relaxed fractional coordinates put every atom but H within 0.11 Å of its measured place, and every H within 0.34 Å. A measured place of H is often rough, above all where it was found with X-rays, which hardly see H and put it too near the atom that it is bonded to."], "notes_on_the_results": {"notes": ["DFT reaches this structure both by itself and after a learned potential has taken the relaxation's first steps. No distortion of lower symmetry was looked for, except any that an order of spins or orbitals brings, so the crystal may be unstable against one.", "The lowest orders that were compared lie within 1 meV per magnetic atom of each other, so in this method the crystal would order only below about 10 K, if at all, unless other pairs of spins couple more strongly.", "The formation energy is relative to N₂ molecules, H₂ molecules, distorted bcc Eu (antiferromagnetic in r²SCAN+rVV10), graphite and O₂ molecules.", "Its Eu has a moment of about 6 μB, which marks it as trivalent, or nearly so. The real trivalent ion has no moment in its ground state, since its orbital moment, which is left out here, cancels its spin. r²SCAN+rVV10 also puts its one empty majority-spin 4f level at or just above the Fermi level, which closes any real gap or makes it far too narrow.", "The magnetic order is undecided, since the lowest states are too close to rank with confidence.", "The band gap is direct, at a point near k = (0.07, 0.02, −0.17). Both edges of the gap belong to the majority spin. The conduction bands are as low at the zone-boundary point k = (0, 0.5, 0), to within 0.01 eV. Here k is in the reciprocal axes of the conventional cell."]}, "run_times": {"relaxation_and_ground_state": ["The learned potential PET-OMat, first guess at the structure, which DFT may not use (70 atoms): 63 s on 4 vCPUs (AMD EPYC).", "r²SCAN+rVV10 single point, 28 runs (spin-polarised): from 17 s (70 atoms, 24 k-points, light settings) to 98 s (140 atoms, 36 k-points) on 16 vCPUs (AMD EPYC), summing to 18 min.", "r²SCAN+rVV10 relaxation, 3 runs (70 atoms, spin-polarised): from 33 s (36 k-points, 2 steps) to 2.2 min (36 k-points, 11 steps) on 16 vCPUs (AMD EPYC), summing to 4.5 min.", "r²SCAN+rVV10 single point with band energies, 2 runs (70 atoms, 72 k-points, spin-polarised): 1.7 min (bands at 70 k-points) and 2.3 min (bands at 146 k-points) on 16 vCPUs (AMD EPYC).", "Together these used 7.1 vCPU-hours."]}}